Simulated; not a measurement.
{"formula": "MnFe3Nb8O24", "space_group": "P1", "property": "orbital make-up of the electronic states", "method": {"name": "r²SCAN+U (U = 1.7 eV on Mn and 2.5 eV on Fe), with Löwdin's projections of the states", "program": "our DFT code", "known_error": "In our tests on eleven compounds of Cr to Ni, VASP's U, which acts on other orbitals than our DFT code's, gave the d states 1 to 9 points more of the valence edge, in one made the lowest empty state another band's, and moved the d states' centre up by up to 0.4 eV and the anion's p down by up to 0.6 in the five where those were compared, while another choice of orbitals often changes a share by 10 to 60% of itself."}, "notes": ["Our DFT code projects the states on free atoms' orbitals, made orthogonal by Löwdin's method, and our own script averages over energy, so counts and shares are approximate.", "A shell's centre is the mean energy of the middle 80% of its filled states, over all its element's atoms, and its marks are the means around their 10% and 90% points. Its count includes its share of the bonds, so a formally empty shell has one too.", "What a shell has below the lowest energy that is counted, as in the 2s bands of N, O and F, is left out, so its count can be short.", "Energies are from the valence-band top, and states are counted down to −12 eV. A shell may have gaps between its marks, so its centre is a mean and needn't be a level. Weight in a distant band can pull a mark far out, and the centre too.", "The U lowers the filled states of the shell that it acts on and raises the empty ones, so these figures depend on its size.", "The shares of the highest filled and the lowest empty state are means over any states that are degenerate with them. Those within 0.3 eV can differ, since a flatter band nearby can outweigh that state.", "The rest of the states lies in shells that aren't named, such as most elements' outer s, or in no orbital, as between the atoms. Most metals' empty p shells aren't projected on, so their neighbours' counts and shares take in part of that weight.", "The remaining notes are on the crystal's structure and ground state.", "The crystal's structure is within 0.1 Å of space group P2.", "In our tests on oxides, the gap in r²SCAN with a U missed measured ones by 0.5 eV on average, and was about as often too wide as too narrow.", "r²SCAN+U can choose the wrong magnetic order, or give one to a crystal that really has none.", "With a U, an order of the d orbitals can distort a crystal far more than it really does."], "caution": "The crystal's structure or ground state is in some doubt; see the notes after the results.", "structure": {"cell": {"a": 5.055, "b": 5.764, "c": 14.359, "alpha": 89.84, "beta": 89.79, "gamma": 89.89}, "sites": [["Mn", "1a", 0, 0, 0], ["Fe", "1a", 0.495, 0.1617, 0.5007], ["Fe", "1a", 0.5007, 0.6569, 0.0009], ["Fe", "1a", 0.9952, 0.4944, 0.5006], ["Nb", "1a", 0.0001, 0.0082, 0.6602], ["Nb", "1a", 0.4968, 0.6458, 0.3396], ["Nb", "1a", 0.4978, 0.1427, 0.8377], ["Nb", "1a", 0.499, 0.1465, 0.1622], ["Nb", "1a", 0.5008, 0.645, 0.6604], ["Nb", "1a", 0.9968, 0.0116, 0.3401], ["Nb", "1a", 0.9977, 0.5111, 0.162], ["Nb", "1a", 0.9988, 0.5084, 0.8378], ["O", "1a", 0.146, 0.2167, 0.4193], ["O", "1a", 0.1525, 0.7084, 0.0811], ["O", "1a", 0.1715, 0.1991, 0.7544], ["O", "1a", 0.1725, 0.7013, 0.7434], ["O", "1a", 0.1745, 0.7282, 0.4025], ["O", "1a", 0.1787, 0.2278, 0.0987], ["O", "1a", 0.3186, 0.4244, 0.9013], ["O", "1a", 0.3245, 0.9559, 0.2562], ["O", "1a", 0.325, 0.4565, 0.2452], ["O", "1a", 0.3251, 0.9329, 0.596], ["O", "1a", 0.3441, 0.449, 0.5806], ["O", "1a", 0.3521, 0.9367, 0.9185], ["O", "1a", 0.6463, 0.4402, 0.4193], ["O", "1a", 0.6498, 0.9455, 0.0818], ["O", "1a", 0.6716, 0.452, 0.7539], ["O", "1a", 0.6721, 0.9516, 0.7431], ["O", "1a", 0.6744, 0.9295, 0.4023], ["O", "1a", 0.6757, 0.4325, 0.0972], ["O", "1a", 0.8181, 0.2238, 0.9003], ["O", "1a", 0.8244, 0.7026, 0.2559], ["O", "1a", 0.8255, 0.7221, 0.596], ["O", "1a", 0.8257, 0.203, 0.2446], ["O", "1a", 0.8441, 0.2063, 0.5804], ["O", "1a", 0.8441, 0.7078, 0.9176]], "relaxed_in": "r²SCAN+U (U = 1.7 eV on Mn and 2.5 eV on Fe)", "starting_structure": "a calculated one from the Materials Project"}, "values": {"filled_shells": {"Mn 3d": {"electrons_per_atom": 5.1, "centre_eV": -2.8, "lower_mark_eV": -5.6, "upper_mark_eV": -0.8}, "Fe 3d": {"electrons_per_atom": 6.1, "centre_eV": -3.45, "lower_mark_eV": -6.2, "upper_mark_eV": -0.4}, "Nb 4d": {"electrons_per_atom": 2.5, "centre_eV": -5.44, "lower_mark_eV": -6.8, "upper_mark_eV": -3.0}, "O 2p": {"electrons_per_atom": 4.9, "centre_eV": -4.26, "lower_mark_eV": -6.5, "upper_mark_eV": -2.4}}, "shares_within_0.3_eV_of_the_valence_band_top_percent": {"Fe 3d": 89, "O 2p": 6, "Nb 4d": 4, "the rest": 1}, "shares_within_0.3_eV_of_the_conduction_band_bottom_percent": {"Nb 4d": 75, "O 2p": 16, "Fe 3d": 3, "the rest": 5}, "shares_of_the_highest_filled_state_percent": {"Fe 3d": 88, "O 2p": 7, "Nb 4d": 4, "the rest": 1}, "shares_of_the_lowest_empty_state_percent": {"Nb 4d": 74, "O 2p": 13, "Fe 3d": 9, "the rest": 4}, "other_spins_edge_below_the_valence_band_top_eV": 1.23, "other_spins_edge_above_the_conduction_band_bottom_eV": 0.11, "top_and_bottom_have_opposite_spins": false}, "ground_state": {"method": "r²SCAN+U", "program": "our DFT code", "energy_above_hull_meV_per_atom": 0, "magnetic_order": "ferrimagnetic", "kind_of_order_is_decided_in_this_method": false}, "notes_on_the_results": {"notes": ["The remaining notes are on the crystal's structure and ground state.", "The crystal's relaxation began in space group P2 with 36 atoms in the primitive cell, and didn't keep that symmetry.", "The magnetic order is undecided, since the lowest states are too close to rank with confidence.", "The gap depends on the order: in r²SCAN+U and on the same k-points, another state, with opposed spins and no net moment, has a gap that is 0.09 eV wider.", "The electrons with a U may settle in several states, and this is the lowest that a search found in this cell."]}, "run_times": {"this_property": ["Our DFT code, r²SCAN+U single point with density of states (36 atoms, 75 k-points, 440-point k-mesh for the density of states, spin-polarised): 11 min on 16 vCPUs (AMD EPYC)."]}}